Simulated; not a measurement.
{"formula": "VW2Te2Se4", "space_group": "P3m1", "property": "magnetic moments under pressure", "method": {"name": "r²SCAN+rVV10, from cells of slightly less and more volume with the shape and atoms relaxed, at 0 K", "program": "dft", "known_error": "In our tests of r²SCAN on three strongly magnetic metals, the net moment's fall with pressure was within 12% of the measured one in two of them, but three times too small in YFe₂, and in 29 crystals whose d ln m/d ln V was 1 or more, another meta-GGA found no magnetic order in half, and typically differed by a factor of two in the rest."}, "notes": ["Its molecules, chains or layers are only weakly bound to one another, so the modulus, and any slope per GPa, is rough.", "The values leave out spin–orbit coupling.", "The remaining notes are on the crystal's structure and ground state.", "r²SCAN+rVV10 can give a metal moments that are too large, or that the real one lacks, and can choose the wrong order."], "caution": "Some of these results are doubtful; see the notes after them.", "structure": {"cell": {"a": 3.379, "c": 20.789}, "sites": [["V", "1a", 0, 0, 0], ["W", "1a", 0, 0, 0.3579], ["W", "1b", "1/3", "2/3", 0.6708], ["Te", "1b", "1/3", "2/3", 0.0867], ["Te", "1b", "1/3", "2/3", 0.9133], ["Se", "1a", 0, 0, 0.5921], ["Se", "1a", 0, 0, 0.7496], ["Se", "1b", "1/3", "2/3", 0.2791], ["Se", "1b", "1/3", "2/3", 0.4367]], "relaxed_in": "r²SCAN+rVV10", "starting_structure": "a calculated one from the Alexandria database"}, "values": {"log_moment_slope_with_log_volume": 0.66, "hydrostatic_bulk_modulus_GPa": 32.4}, "ground_state": {"method": "r²SCAN+rVV10", "program": "dft", "energy_above_hull_meV_per_atom": 97, "magnetic_order": "ferromagnetic", "kind_of_order_is_decided_in_this_method": false}, "notes_on_the_results": {"notes": ["With 2% less and more volume (steps of 0.02 in ln V), and the shape and atoms relaxed, in the same magnetic order, the pressure changes by +0.73 and −0.57 GPa, which is a bulk modulus of 32.4 GPa. Each 1% of volume changes a by 0.15% and c by 0.71%.", "The integral of the spin density's size, which is 0.17 μB per atom, changes by −1.36% when squeezed and by +1.29% when stretched, so d ln m/d ln V is 0.66. The net moment doesn't change.", "Its elastic constants didn't settle whether the structure is mechanically stable, and these results are for it with its symmetry kept.", "The remaining notes are on the crystal's structure and ground state.", "The magnetic order is undecided, since the lowest states are too close to rank with confidence.", "The V ions lie on a symmetry axis and, by a rough count from the net moment, may have their d level partly filled, and no run started from a Jahn–Teller distortion that alternates from ion to ion. So r²SCAN+rVV10 could have missed a gap that needs such a distortion, or an order of the orbitals or charges.", "The ground state's bands, in r²SCAN+rVV10, touch or overlap only slightly, and that functional can close a real gap."]}, "run_times": {"this_property": ["r²SCAN+rVV10 relaxation in a fixed cell, 7 runs (9 atoms, 450 k-points, spin-polarised): from 20 s (1 step) to 47 s (5 steps) on 16 vCPUs (AMD EPYC), summing to 3.9 min."]}}